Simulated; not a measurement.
{"formula": "CsCd4P3", "space_group": "P4/mmm", "property": "lattice thermal conductivity", "of": {"temperature_K": 300}, "method": {"name": "the phonons' Boltzmann equation with three-phonon, four-phonon and isotope scattering, and wave-like tunnelling between branches, on forces from r²SCAN+rVV10", "program": "The DFT code, phono3py 4.13 and FourPhonon 1.3, with our own scripts for the force constants", "known_error": "In our test of r²SCAN near 300 K on 7 crystals with such strongly damped phonons, it was typically a factor of 1.4 from the measured value, and mostly too low."}, "notes": ["The crystal is taken as perfectly ordered, and any mixing of its elements on one kind of site, as in a solid solution, would usually lower the conductivity, and greatly if their masses differ widely.", "The conductivity is a mean over directions, for the perfect lattice as it is at 0 K, whether or not that survives to this temperature.", "The force constants were fitted to the forces in 90 randomly displaced supercells, with Born charges found by perturbation theory with r²SCAN.", "The strongest bonds set the cubic forces' share, which says little of a loosely held atom.", "The carriers' medians are weighted by the heat that each mode carries, and that of the free path needn't be the product of the other two. These medians follow whichever modes still carry the heat, so more scattering can raise them.", "The carriers' speed along a direction is only its part that way, and the figures that name no direction are of the mean.", "Branches are counted from the lowest at each wavevector.", "The phonons' mesh has 1,125 wavevectors, and a listed mode's share of the heat is that of all its equivalent wavevectors together. The modes nearest Γ also stand for the longer waves that the mesh misses, so their shares, and those of the lowest frequencies, depend on the mesh. The four-phonon rates are sampled at random, so the lifetime and share of a mode that is scattered mostly that way can be far off.", "Tunnelling between branches is in the conductivity, and is left out of the shares of the heat and of the medians.", "Wavevectors q are in the reciprocal axes of the conventional cell."], "caution": "Some of these results are doubtful; see the notes after them.", "structure": {"cell": {"a": 4.41, "c": 10.55}, "sites": [["Cs", "1a", 0, 0, 0], ["Cd", "4i", 0, 0.5, 0.3379], ["P", "1b", 0, 0, 0.5], ["P", "2h", 0.5, 0.5, 0.205]], "relaxed_in": "r²SCAN+rVV10", "starting_structure": "a calculated one, made by putting other elements into a structure from the Materials Project or the Crystallography Open Database and relaxing it with the learned potential PET-OMat"}, "values": {"conductivity_W_per_m_K": 1.4, "conductivity_by_axis_W_per_m_K": {"a": 1.8, "b": 1.8, "c": 0.64}, "isotopically_pure_conductivity_W_per_m_K": 1.4, "conductivity_in_100_nm_grains_W_per_m_K": 1.1, "conductivity_by_axis_within_one_100_nm_grain_W_per_m_K": {"a": 1.5, "b": 1.5, "c": 0.48}, "frequency_below_which_heat_is_carried_in_100_nm_grains_cm-1": {"50%": 47, "90%": 172}, "percent_of_heat_by_the_lowest_three_branches_in_100_nm_grains": 46, "lattice_thermal_diffusivity_mm2_per_s": 0.92, "isochoric_heat_capacity_MJ_per_m3_K": 1.54, "heat_carriers": {"median_free_path_nm": 10, "median_speed_km_per_s": 1.5, "median_lifetime_ps": 8.3, "percent_of_heat_capacity_that_carries_half_the_heat": 2.0}, "heat_carriers_along_the_best_direction": {"median_speed_km_per_s": 1.2, "median_lifetime_ps": 7.4, "percent_of_heat_capacity_that_carries_half_the_heat": 1.9}, "heat_carriers_along_the_worst_direction": {"median_speed_km_per_s": 1.1, "median_lifetime_ps": 17, "percent_of_heat_capacity_that_carries_half_the_heat": 0.25}, "frequency_below_which_heat_is_carried_cm-1": {"50%": 39, "90%": 120}, "percent_of_heat_by_frequency_cm-1": {"0 to 25": 28, "25 to 50": 33, "50 to 75": 16, "75 to 100": 8, "100 to 125": 5, "125 to 150": 1, "150 to 175": 1, "175 to 200": 2, "200 to 225": 1, "over 225": 5}, "percent_of_heat_by_branch": {"1": 12, "2": 22, "3": 22, "4": 4, "5": 4, "6": 3, "7 to 24": 32}, "modes_that_carry_the_most_heat": [{"branch": 3, "at": "q = (1/15, 0, 0)", "equivalent_wavevectors": 4, "frequency_cm-1": 20, "speed_km_per_s": 3.8, "lifetime_ps": 46, "percent_of_heat": 5.7}, {"branch": 2, "at": "q = (1/15, 0, 1/5)", "equivalent_wavevectors": 8, "frequency_cm-1": 16, "speed_km_per_s": 1.8, "lifetime_ps": 57, "percent_of_heat": 3.5}, {"branch": 3, "at": "q = (1/15, 1/15, 0)", "equivalent_wavevectors": 4, "frequency_cm-1": 26, "speed_km_per_s": 3.5, "lifetime_ps": 32, "percent_of_heat": 3.1}, {"branch": 3, "at": "q = (1/15, 0, 1/5)", "equivalent_wavevectors": 8, "frequency_cm-1": 25, "speed_km_per_s": 3.0, "lifetime_ps": 15, "percent_of_heat": 2.6}, {"branch": 3, "at": "q = (1/15, 1/15, 1/5)", "equivalent_wavevectors": 8, "frequency_cm-1": 30, "speed_km_per_s": 3.0, "lifetime_ps": 16, "percent_of_heat": 2.3}, {"branch": 2, "at": "q = (1/15, 0, 0)", "equivalent_wavevectors": 4, "frequency_cm-1": 10, "speed_km_per_s": 1.9, "lifetime_ps": 63, "percent_of_heat": 2.1}, {"branch": 2, "at": "q = (1/15, 1/15, 0)", "equivalent_wavevectors": 4, "frequency_cm-1": 16, "speed_km_per_s": 2.1, "lifetime_ps": 49, "percent_of_heat": 1.8}, {"branch": 3, "at": "q = (2/15, 0, 1/5)", "equivalent_wavevectors": 8, "frequency_cm-1": 39, "speed_km_per_s": 2.8, "lifetime_ps": 14, "percent_of_heat": 1.6}], "heat_capacity_weighted_anharmonic_linewidth_percent_of_frequency": 4.4, "cubic_forces_at_classical_thermal_displacements_percent_of_harmonic": 26, "four_phonon_percent_of_heat_carrying_phonons_scattering": 17, "tunnelling_percent_of_conductivity": 8}, "ground_state": {"method": "r²SCAN+rVV10", "program": "dft", "energy_above_hull_meV_per_atom": 4, "magnetic_order": "none"}, "notes_on_the_results": {"notes": ["The conductivity would be 21% higher without four-phonon scattering, and 1% lower in the relaxation-time approximation.", "Our own correction for the longest sound waves, which phono3py's mesh samples poorly, gives 9% of the conductivity.", "The grains' walls are taken to scatter every phonon. The conductivity in grains includes 0.12 W/(m K) of tunnelling, which was calculated again with the walls' scattering added to the modes' widths. The values by axis within one grain include tunnelling.", "Tunnelling isn't calculated again for the mean values without four-phonon scattering and with one isotope of each element, but is held at 0.12 W/(m K).", "By the fitted force constants, the lowest optical mode at Γ is 44 cm⁻¹, moving the atoms mostly perpendicular to c, with 79% of its kinetic energy on Cs and 19% on Cd; and the lowest mode of the waves that double the cell, at Z, is 21 cm⁻¹, moving the atoms mostly perpendicular to c, with 84% of its kinetic energy on Cd and 16% on P. Under 40 cm⁻¹ the fit can be off by tens of cm⁻¹, and can hide a weak instability. A mode can be low because its atoms are heavy, so these shares needn't show which atom is held most loosely.", "At 300 K its phonons are strongly damped. Heat then also shifts their frequencies, which is left out, and can change the value by a third or more.", "A separate calculation of its harmonic spectrum, by frozen waves, found no imaginary mode at its own wavevectors.", "The remaining notes are on the crystal's structure and ground state.", "At its size, the gap in r²SCAN+rVV10 is typically 20 to 40% too narrow, by our tests, and can be under half the real one."]}, "run_times": {"this_property": ["Drawing of randomly displaced supercells: 1 s on 4 vCPUs (AMD EPYC).", "r²SCAN+rVV10 single point, 62 runs: from 11 s (24 atoms, 12 k-points) to 2.5 min (40 atoms, 2×2×2 k-mesh) on 4 vCPUs, summing to 42 min.", "r²SCAN+rVV10 single point, 32 runs: from 7 s (32 atoms, 2×2×2 k-mesh) to 16 s (40 atoms, 18 k-points) on 16 vCPUs, summing to 5.6 min.", "r²SCAN DFPT permittivity and Born charges with their ground state (8 atoms, 196 k-points, 720-point k-mesh for the density and further k-points of its own for the field's response): 38 s on 16 vCPUs (AMD EPYC).", "phono3py and FourPhonon, phonon Boltzmann transport with three-phonon scattering and randomly sampled four-phonon processes, after a fit of force constants to given forces (8 atoms, 1,125 three-phonon q-points): 2.7 min on 16 vCPUs (Intel Xeon).", "Together these used 5.2 vCPU-hours."]}}